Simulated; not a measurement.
{"formula": "Rb3YbV2O8", "space_group": "P-3m1", "property": "effective masses", "method": {"name": "r²SCAN without spin–orbit coupling or phonons, as the bare bands' conductivity masses, averaged over each edge's carriers at 300 K", "program": "The DFT code and BoltzTraP2 26.3.1"}, "notes": ["A carrier's mass is the harmonic mean over directions.", "The distance to the next band is the least at one k-point, among the states within 0.1 eV of the edge.", "A density-of-states mass is that of one band with both spins which would hold as many carriers.", "Spin–orbit coupling on its heavy atoms can change the masses markedly.", "The moments are held in their order, which a real crystal may have lost at 300 K. Another order, even of nearly the same energy, can halve or double a heavy mass.", "Values are capped at 50 mₑ. A heavier mass is only rough, and the interpolation's noise can make it far too light.", "Coordinates of k are in the reciprocal axes of the conventional cell.", "The remaining notes are on the crystal's structure and ground state.", "r²SCAN binds trivalent Yb too weakly, by about 0.6 eV for each Yb atom beyond its usual error, and divalent YbCl₂ by 0.4, in our tests against measurement. It also puts Yb's filled 4f levels too high, which narrows the gap of a compound of divalent Yb or closes it.", "Beside the open 4f shell of trivalent Ce, Eu or Yb, the gap in r²SCAN usually opens at the 4f levels, and was 4 to 8 times too narrow in our tests on five oxides.", "With spin–orbit coupling a gap in r²SCAN is usually too narrow, so it needn't be nearer the real one than the gap without.", "r²SCAN can choose the wrong magnetic order, or give one to a crystal that really has none."], "caution": "Some of these results are doubtful; see the notes after them.", "values": {"electron_mass_mₑ": 47, "electron_masses_by_direction_mₑ": {"in the ab plane": 32, "along c": "over 50"}, "electron_density_of_states_mass_mₑ": 11, "effective_density_of_conduction_states_at_300_K_per_cm3": 8.7e+20, "conduction_bottom_at": "Γ", "distance_to_the_next_conduction_band_of_its_spin_eV": 2.5, "distance_to_the_conduction_bottom_of_the_other_spin_eV": 2.5, "hole_mass_mₑ": 14, "hole_masses_by_direction_mₑ": {"in the ab plane": 9.6, "along c": "over 50"}, "hole_density_of_states_mass_mₑ": 13, "effective_density_of_valence_states_at_300_K_per_cm3": 1.1e+21, "valence_top_at": "M", "distance_to_the_next_valence_band_of_its_spin_eV": 0.0, "distance_to_the_valence_top_of_the_other_spin_eV": 0.36}, "structure": {"cell": {"a": 5.965, "c": 7.821}, "sites": [["Rb", "1a", 0, 0, 0], ["Rb", "2d", "1/3", "2/3", 0.2999], ["Yb", "1b", 0, 0, 0.5], ["V", "2d", "1/3", "2/3", 0.7397], ["O", "2d", "1/3", "2/3", 0.9505], ["O", "6i", 0.175, 0.825, 0.6652]], "relaxed_in": "r²SCAN", "starting_structure": "a calculated one from the Alexandria database"}, "ground_state": {"method": "r²SCAN", "program": "dft", "energy_above_hull_meV_per_atom": 0, "magnetic_order": "ferromagnetic", "kind_of_order_is_decided_in_this_method": false}, "notes_on_the_results": {"notes": ["Electrons, whose edge lies at Γ: 32.3 mₑ in the ab plane and 440 along c, with a harmonic mean of 46.7. Their density-of-states mass, that of one band with both spins which would hold as many carriers as all their valleys do, is 10.6 mₑ. At the edge's own wavevector, the next band of its spin lies 2.50 eV higher. Among the states within 0.1 eV of the edge, that vertical distance is no smaller. The other spin's edge lies about 2.50 eV higher.", "Holes, whose edge lies at M: 9.63 mₑ in the ab plane and 370 along c, with a harmonic mean of 14.3. Their density-of-states mass, that of one band with both spins which would hold as many carriers as all their valleys do, is 12.7 mₑ. At the edge's own wavevector, the next band of its spin lies 0.14 eV lower. Among the states within 0.1 eV of the edge, that vertical distance falls to zero. The other spin's edge lies about 0.36 eV lower.", "HSE06 puts the conduction bottom near k = (0.17, 0.17, 0), so the electrons' masses may differ from these.", "The gap of these bands, 0.99 eV, is well under HSE06's, 4.74, so their edges may be other states than the real ones, or have other shapes.", "The remaining notes are on the crystal's structure and ground state.", "The magnetic order is undecided, since the lowest states are too close to rank with confidence."], "on_the_method": {"known_error": "We have no test on magnets or on bands as narrow as its electrons' and holes', whose masses depend strongly on the functional, and whose real carriers often hop as small polarons."}}, "run_times": {"this_property": ["r²SCAN single point with band energies, 4 runs (14 atoms, 288 k-points, spin-polarised): from 17 s (bands at 38 k-points) to 69 s (bands at 320 k-points) on 16 vCPUs (Intel Xeon), summing to 3.0 min.", "BoltzTraP2, band interpolation and Boltzmann transport (14 atoms, 9 bands, 202 irreducible k-points): 5 s on 4 vCPUs (AMD EPYC).", "Together these used 48 vCPU-minutes."]}}